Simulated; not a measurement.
{"formula": "HfVPd14", "space_group": "P4/mmm", "property": "electric field gradients and quadrupole couplings", "method": {"name": "r²SCAN", "program": "our DFT code", "known_error": "In our tests on 74 crystals, none a known magnet or with a U, 83 quadrupole couplings lay typically 10% from the measured ones, but small ones can be far off, and in four salts with nearly degenerate d orbitals Fe's Mössbauer splittings were mostly 1.6 to 3 times too large."}, "notes": ["The gradients are for atoms at rest. Vzz is the tensor's principal value of largest size. A coupling is the size of eQVzz/h, for the isotope's tabulated quadrupole moment Q (Stone, IAEA, INDC(NDS)-0833, 2021). A site's number counts its element's sites in the structure's order.", "Spin–orbit coupling is left out, which can move the gradients at and beside Hf. In our tests it moved some heavy elements' by next to nothing, and Bi's in Bi₂Se₃ by over half.", "The gradients are those of the magnetic state, whose order, uneven filling of the orbitals or slight distortion can give a site a gradient or an asymmetry that the structure's symmetry forbids. Where it makes a site's atoms differ, the largest is given. An NQR line leaves out the hyperfine field of that order, which would split it.", "The remaining notes are on the crystal's structure and ground state.", "r²SCAN can give a metal moments that are too large, or that the real one lacks, and can choose the wrong order."], "caution": "Some of these results are doubtful; see the notes after them.", "structure": {"cell": {"a": 5.54, "c": 7.86}, "sites": [["Hf", "1a", 0, 0, 0], ["V", "1c", 0.5, 0.5, 0], ["Pd", "1b", 0, 0, 0.5], ["Pd", "1d", 0.5, 0.5, 0.5], ["Pd", "2e", 0, 0.5, 0.5], ["Pd", "2f", 0, 0.5, 0], ["Pd", "8r", 0.2524, 0.2524, 0.2447]], "relaxed_in": "r²SCAN", "starting_structure": "a calculated one from the Alexandria database"}, "values": {"sites": {"Hf": {"Vzz_1e21_V_per_m2": -3.37, "asymmetry": 0.0, "isotope": "177Hf", "quadrupole_coupling_size_MHz": 275, "highest_NQR_line_MHz": 58.9}, "V": {"Vzz_1e21_V_per_m2": -0.94, "asymmetry": 0.0, "Vzz_axis": "along c", "isotope": "51V", "quadrupole_coupling_size_MHz": 1.18, "highest_NQR_line_MHz": 0.253}, "Pd1": {"Vzz_1e21_V_per_m2": -3.88, "asymmetry": 0.0, "isotope": "105Pd", "quadrupole_coupling_size_MHz": 62.0, "highest_NQR_line_MHz": 18.6}, "Pd2": {"Vzz_1e21_V_per_m2": -3.89, "asymmetry": 0.0, "isotope": "105Pd", "quadrupole_coupling_size_MHz": 62.1, "highest_NQR_line_MHz": 18.6}, "Pd3": {"Vzz_1e21_V_per_m2": -0.89, "asymmetry": 0.47, "isotope": "105Pd", "quadrupole_coupling_size_MHz": 14.2, "highest_NQR_line_MHz": 4.08}, "Pd4": {"Vzz_1e21_V_per_m2": -8.13, "asymmetry": 0.5, "isotope": "105Pd", "quadrupole_coupling_size_MHz": 130, "highest_NQR_line_MHz": 37.3}, "Pd5": {"Vzz_1e21_V_per_m2": -3.89, "asymmetry": 0.34, "isotope": "105Pd", "quadrupole_coupling_size_MHz": 62.0, "highest_NQR_line_MHz": 18.2}}}, "ground_state": {"method": "r²SCAN", "program": "our DFT code", "energy_above_hull_meV_per_atom": 29, "magnetic_order": "ferromagnetic"}, "notes_on_the_results": {"notes": ["At V, a coarser mesh of k-points changes the gradient by 8%.", "By Löwdin's projections, V's d orbitals hold 3.64 electrons, and dxy + dx²−y² − (dxz + dyz)/2 − dz² is −0.05, with z along the axis of Vzz. These counts move charge from anions to cations, so they compare only between sites with like neighbours, and to about 0.03 electron. A positive imbalance makes Vzz more positive, but uneven p orbitals, which aren't counted, often outweigh it.", "The gradient at Pd1, Pd2, Pd3, Pd4 and Pd5 is what is left of large parts that cancel. In our repeats of gradients over 0.3 × 10²¹ V/m² that passed our other checks, our DFT code's and VASP's sizes differed by over a quarter at 3 of 36 sites of Pd and 12 of 55 of Pt.", "At Hf, Pd1, Pd2, Pd3, Pd4 and Pd5, a coarser mesh of k-points may change the gradient by up to a quarter, or by 0.04 × 10²¹ V/m² where it is small."]}, "run_times": {"this_property": ["Our DFT code, r²SCAN single point with electric field gradients, 2 runs (16 atoms, spin-polarised): 56 s (392 k-points) and 2.4 min (768 k-points) on 16 vCPUs (Intel Xeon).", "Our DFT code, r²SCAN single point (16 atoms, 864 k-points, spin-polarised): 3.2 min on 16 vCPUs (Intel Xeon).", "Together these used 1.7 vCPU-hours."]}}